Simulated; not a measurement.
{"formula": "SrY2Ag2", "space_group": "P4/mbm", "property": "plasma frequency and Fermi velocity", "method": {"name": "r²SCAN", "program": "The DFT code and BoltzTraP2 26.3.1", "known_error": "In our tests on 28 metals, its plasma frequencies missed the measured ones by 13% in the median and were mostly too high, most of all in the magnets Fe and FeSn, at 1.7 and 2.6 times the measured."}, "notes": ["BoltzTraP2 interpolated the bands from 200 irreducible k-points. The sums over the Fermi surface are at 300 K, without spin–orbit coupling. The plasma frequency is Drude's, unscreened. All electrons are taken to have one mean free path λ, which isn't calculated. Correlations that make electrons heavier are left out."], "values": {"plasma_frequency_eV": 2.31, "rms_fermi_velocity_1e5_m_per_s": 2.35, "resistivity_times_mean_free_path_1e-16_ohm_m2": 24.4, "lowest_plasma_frequency_eV": 2.15, "highest_plasma_frequency_eV": 2.62, "resistivity_times_mean_free_path_along_best_axis_1e-16_ohm_m2": 18.9, "resistivity_times_mean_free_path_along_worst_axis_1e-16_ohm_m2": 28.7}, "structure": {"cell": {"a": 8.466, "c": 3.97}, "sites": [["Sr", "2a", 0, 0, 0], ["Y", "4h", 0.1539, 0.6539, 0.5], ["Ag", "4g", 0.3723, 0.8723, 0]], "relaxed_in": "r²SCAN", "starting_structure": "a calculated one from the Alexandria database"}, "ground_state": {"method": "r²SCAN", "program": "dft", "energy_above_hull_meV_per_atom": 134, "magnetic_order": "none"}, "notes_on_the_results": {"notes": ["The plasma frequency is 2.15 eV in the ab plane and 2.62 along c, with a root mean square of 2.31. On their own k-mesh, these sums have 1.05 states per eV and atom at the Fermi level.", "The resistivity times λ is 28.7 × 10⁻¹⁶ Ω m² in the ab plane and 18.9 along c, with a harmonic mean of 24.4."]}, "run_times": {"this_property": ["r²SCAN single point with band energies (10 atoms, 160 k-points, bands at 40 k-points): 24 s on 4 vCPUs (Intel Xeon).", "r²SCAN single point with band energies, 4 runs (10 atoms, 160 k-points): from 11 s (bands at 200 k-points) to 19 s (bands at 320 k-points) on 16 vCPUs, summing to 60 s.", "BoltzTraP2, band interpolation and Boltzmann transport, 3 runs (10 atoms): from 3 s (8 bands, 90 irreducible k-points) to 5 s (9 bands, 200 irreducible k-points) on 4 vCPUs (AMD EPYC), summing to 12 s.", "Together these used 18 vCPU-minutes."]}}